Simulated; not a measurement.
{"formula": "CsNa2PuF6", "space_group": "R3", "property": "magnetic ground state among collinear orders", "method": {"name": "r²SCAN", "program": "dft", "known_error": "On compounds of Ce, Yb and the actinides in our tests, it told rightly whether a magnet has a net moment or is an antiferromagnet in 29 of 41, and gave moments to 30 of 43 that have no magnetic order."}, "notes": ["The moments are spins alone, and a site's is that within a sphere whose radius is about 0.4 of its atom's shortest bond.", "The values with spin–orbit coupling rest on a further run, with no atom moved and the spins started along c. All the others leave it out. A small change in an actinide's spin doesn't show that the coupling matters little.", "A partly filled 5f shell has several states in r²SCAN, and a calculation can end in one that is up to 0.1 eV per atom above the lowest, with another gap and another ranking of the magnetic orders.", "The moments on plutonium are the spins alone, without the orbital moment, which opposes the spin and is usually as large or larger. The real moments on plutonium, and their order, may be quite different, or they may vanish. With five 5f electrons plutonium's real moment is about 1 μB at most, and with six it is zero, so a larger spin here doesn't mean a larger real moment.", "r²SCAN puts the filled 5f levels of plutonium too high and the empty ones too low, so the real gap may be much wider than r²SCAN's, as it was by 1.5 to 2 eV in our tests of three dioxides.", "With spin–orbit coupling a gap in r²SCAN is usually too narrow, so it needn't be nearer the real one than the gap without."], "caution": "Some of these results are doubtful; see the notes after them.", "values": {"magnetic_order": "ferromagnetic", "kind_of_order_is_decided_in_this_method": false, "net_moment_μB_per_formula_unit": 5.0, "magnetisation_T": 0.34, "site_moments_μB": {"Pu": 4.36}, "with_spin_orbit": {"sizes_of_spin_moments_μB": {"Pu": 4.2}, "net_spin_moment_μB_per_formula_unit": 4.86}, "without_it_on_the_same_k_points": {"sizes_of_spin_moments_μB": {"Pu": 4.36}, "net_spin_moment_μB_per_formula_unit": 5.0}, "list_of_orders_from_another_structure_or_filling": [{"order": "spins opposed in 2/3 of the Pu–Pu pairs at 6.08 Å and 1/3 at 6.46 Å", "energy_meV_per_magnetic_atom": -35}, {"order": "spins opposed in 2/3 of the Pu–Pu pairs at 6.08 Å and 2/3 at 6.46 Å", "energy_meV_per_magnetic_atom": -35}, {"order": "spins opposed in 2/3 of the Pu–Pu pairs at 6.08 Å and half at 6.46 Å", "energy_meV_per_magnetic_atom": -35}, {"order": "parallel spins", "energy_meV_per_magnetic_atom": 0}]}, "structure": {"cell": {"a": 6.132, "c": 15.996}, "sites": [["Cs", "3a", 0, 0, 0], ["Na", "3a", 0, 0, 0.2304], ["Na", "3a", 0, 0, 0.7426], ["Pu", "3a", 0, 0, 0.5323], ["F", "9b", 0.0041, 0.3542, 0.4816], ["F", "9b", 0.1474, 0.7829, 0.3004]], "relaxed_in": "r²SCAN", "starting_structure": "a calculated one from the Alexandria database"}, "ground_state": {"method": "r²SCAN", "program": "dft", "energy_above_hull_meV_per_atom": 66}, "notes_on_the_results": {"notes": ["By their coarse meshes of k-points, the list's energies can be several meV off.", "The magnetic order is undecided, since the lowest states are too close to rank with confidence. One of them has opposed spins and no net moment, and the values are for another.", "This is the lowest state found from five collinear starts. The list's distances and energies, per Pu, are from rougher runs with fewer k-points, on the structure to which parallel spins first relaxed. With the two compared states relaxed and with the full k-points, the best other state lies 0.2 meV per Pu higher. The list leaves out further states, from +0.1 up.", "Parallel spins gain 60 meV per Pu by a distortion that changes the crystal's symmetry, to which an opposed order led, and the comparison allows for that. Much of that gain may come from another filling of the f orbitals, and not from the atoms' moves.", "A distortion to a lower symmetry strains the crystal by up to 0.5% and shifts atoms by up to 0.06 Å, which is averaged out in the structure that is given. Before that averaging, Pu has 6 F at 2.27 to 2.33 Å.", "The list is from before parallel spins gained 60 meV per Pu, so its differences hold much of that gain, and aren't couplings of the spins."]}}